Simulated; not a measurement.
{"formula": "LiCuP3O9", "space_group": "P2_12_12_1", "property": "orbital make-up of the electronic states", "method": {"name": "r²SCAN+U (U = 3 eV on Cu), with Löwdin's projections of the states", "program": "our DFT code", "known_error": "In our tests on eleven compounds of Cr to Ni, VASP's U, which acts on other orbitals than our DFT code's, gave the d states 1 to 9 points more of the valence edge, in one made the lowest empty state another band's, and moved the d states' centre up by up to 0.4 eV and the anion's p down by up to 0.6 in the five where those were compared, while another choice of orbitals often changes a share by 10 to 60% of itself."}, "notes": ["Our DFT code projects the states on free atoms' orbitals, made orthogonal by Löwdin's method, and our own script averages over energy, so counts and shares are approximate.", "A shell's centre is the mean energy of the middle 80% of its filled states, over all its element's atoms, and its marks are the means around their 10% and 90% points. Its count includes its share of the bonds, so a formally empty shell has one too.", "Energies are from the valence-band top, and states are counted down to −12 eV. A shell may have gaps between its marks, so its centre is a mean and needn't be a level. Weight in a distant band can pull a mark far out, and the centre too.", "The U lowers the filled states of the shell that it acts on and raises the empty ones, so these figures depend on its size.", "The shares of the highest filled and the lowest empty state are means over any states that are degenerate with them. Those within 0.3 eV can differ, since a flatter band nearby can outweigh that state.", "The rest of the states lies in shells that aren't named, such as most elements' outer s, or in no orbital, as between the atoms. Most metals' empty p shells aren't projected on, so their neighbours' counts and shares take in part of that weight.", "The remaining notes are on the crystal's structure and ground state.", "In our tests on ten oxides and oxychlorides of divalent Cu, the gap in r²SCAN with a U missed measured ones by 0.4 eV on average, and was from 1.0 too narrow to 0.4 too wide.", "r²SCAN+U can choose the wrong magnetic order, or give one to a crystal that really has none."], "caution": "Some of these results are doubtful; see the notes after them.", "values": {"filled_shells": {"Cu 3d": {"electrons_per_atom": 9.1, "centre_eV": -2.89, "lower_mark_eV": -5.3, "upper_mark_eV": -0.8}, "P 3p": {"electrons_per_atom": 1.1, "centre_eV": -6.01, "lower_mark_eV": -10.2, "upper_mark_eV": -2.0}, "O 2p": {"electrons_per_atom": 5.0, "centre_eV": -3.24, "lower_mark_eV": -7.5, "upper_mark_eV": -0.8}}, "shares_within_0.3_eV_of_the_valence_band_top_percent": {"O 2p": 67, "Cu 3d": 29, "P 3p": 1, "the rest": 3}, "shares_within_0.3_eV_of_the_conduction_band_bottom_percent": {"Cu 3d": 74, "O 2p": 18, "P 3p": 2, "the rest": 6}, "shares_of_the_highest_filled_state_percent": {"O 2p": 64, "Cu 3d": 32, "P 3p": 1, "the rest": 3}, "shares_of_the_lowest_empty_state_percent": {"Cu 3d": 74, "O 2p": 18, "P 3p": 2, "the rest": 6}}, "structure": {"cell": {"a": 8.202, "b": 8.625, "c": 8.714}, "sites": [["Li", "4a", 0.121, 0.0857, 0.1112], ["Cu", "4a", 0.0969, 0.8619, 0.3831], ["P", "4a", 0.0453, 0.6856, 0.0512], ["P", "4a", 0.0676, 0.0597, 0.7332], ["P", "4a", 0.2231, 0.5735, 0.5637], ["O", "4a", 0.0305, 0.2005, 0.6174], ["O", "4a", 0.0615, 0.0858, 0.3489], ["O", "4a", 0.0872, 0.8422, 0.1074], ["O", "4a", 0.1112, 0.5229, 0.7037], ["O", "4a", 0.1198, 0.6381, 0.4371], ["O", "4a", 0.1279, 0.9248, 0.6443], ["O", "4a", 0.1392, 0.3278, 0.1196], ["O", "4a", 0.1663, 0.1196, 0.8652], ["O", "4a", 0.2098, 0.5907, 0.0117]], "relaxed_in": "r²SCAN+U (U = 3 eV on Cu)", "starting_structure": "a measured one from the Crystallography Open Database"}, "ground_state": {"method": "r²SCAN+U", "program": "our DFT code", "energy_above_hull_meV_per_atom": 0, "magnetic_order": "antiferromagnetic", "kind_of_order_is_decided_in_this_method": false}, "notes_on_the_results": {"notes": ["What a shell has below the lowest energy that is counted, as in the 2s bands of N, O and F, is left out, so its count can be short. That limit may run through a band here, so the marks and centres of P 3p may depend on it.", "The remaining notes are on the crystal's structure and ground state.", "The magnetic order is undecided, since the lowest states are too close to rank with confidence.", "The gap depends on the order: in r²SCAN+U and on the same k-points, another state, with a net moment of 1.0 μB per formula unit, has a gap that is 0.08 eV narrower.", "The electrons with a U may settle in several states, and this is the lowest that a search found in this cell."]}, "run_times": {"this_property": ["Our DFT code, r²SCAN+U single point with density of states (56 atoms, 3×3×3 k-mesh, 7×7×7 k-mesh for the density of states, spin-polarised): 9.7 min on 16 vCPUs (AMD EPYC)."]}}